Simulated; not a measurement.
{"kind": "a ferroelectric domain wall's energy and its barrier to moving", "material": "GaN", "phase": "wurtzite (P6₃mc), whose non-polar parent has flat hexagonal layers. That phase is assumed, and needn't be the stable one, nor switch in practice", "condition": "a bulk crystal strained across its polar axis, by +1% in both directions, with c relaxed, as in a film", "wall": "180° wall on (21-30), an IDB* with a kink every 2½ cells, whose step moves those kinks", "method": "Plane-wave PAW DFT at 0 K, with no applied field and no zero-point energy, in our DFT code, whose builds are named with the runs below. The main method is r²SCAN+rVV10, on whose forces the structures were relaxed. The periodic cell has 108 sites and two walls, and is 28 Å long. Its first two vectors are the single domain's, and its third was free, under that domain's own stress, so that the energies are enthalpies. The two domains were joined at a plane and relaxed, from 3 starts. The learned potential PET-MAD then relaxed 15 shaken or shifted copies of one wall, and found no other low form that passed our tests. The step is a climbing elastic band of 7 images, on which one wall moves by 1.05 Å to its next like place, everywhere at once. PET-MAD relaxed 4 starting paths, and DFT 2 of them, with steps that the potential proposed. All that was done again in r²SCAN and PBEsol, each from its own relaxed crystal. The values in LDA and HSE06 are single points on the main method's structures, stretched to each one's own lattice, which tend to agree better than separate relaxations would. Our DFT code's energies are on a 4×3×1 k-mesh through Γ, where the relaxations had it shifted, at a cutoff of 540 eV (510 in HSE06). Its search for lower electronic states was on for each of those points, which were closed shells, without spin. A real wall moves far more easily, by small nuclei and with the help of heat.", "numerical_checks": "In a few early wurtzites and PbTiO₃, VASP's wall energies and barriers on the same structures lay within 3% of these. In 19 walls a search three times as wide changed no energy by over 0.1%, and lowered no barrier by over 3.4 mJ/m² (7%). In short cells of 17 wurtzites and PbTiO₃ the RPA's wall energies lay 3 to 14% over r²SCAN's, and its barriers within 9%. In AgI, CuI and CuBr its energies were 25 to 290% higher, and its barriers up to 41%. In nine fluorites its energies lay within 3%, but for the Pbca wall's, which were about 10 mJ/m² (35 to 71%) lower, and its barriers were up to 54% higher. In longer cells GaN's values moved by under 1%, and the energy and barrier of PbTiO₃'s 90° wall by 1.5 and 11%.", "series": ["The 180° wall on (21-30), an IDB* with a kink every 2½ cells, whose step moves those kinks, in bulk GaN that is strained across its polar axis, changing the biaxial strain"], "lab_check": "No measured barrier or binding energy was found, nor any directly measured wall energy, so those are unchecked. The main method met five of six marks on walls' structure and gap, which were set beforehand. At GaN's (10-10) wall one domain's Ga layers lie 7.5 pm along c from the other's N layers, against a measured 8 ± 1 (7% less), and the wall expands by 4.7 pm, against 0 ± 4, which is the miss (1.7% of the planes' spacing; Labat et al., doi:10.1021/acsnano.5b03857). That plane is lower than (11-20), as is seen. The gap there is unchanged within 0.4%, where luminescence suggests a fall of 0.55% (arXiv:1607.04036). That met its mark only barely, so small changes of a gap shouldn't be trusted. In GaN with 31% Sc, the steps between facing columns are 2% larger for the metals, and 15% smaller for N, than those imaged in a film that its authors modelled at that share (arXiv:2312.08645).", "wall_energy_mJ_per_m2": {"r²SCAN+rVV10": 366.7, "r²SCAN": 345.3, "PBEsol": 341.5, "LDA": 372.7, "HSE06": 333.9}, "barrier_to_one_step_mJ_per_m2": {"r²SCAN+rVV10": 193.8, "r²SCAN": 193.0, "PBEsol": 185.4, "LDA": 197.1, "HSE06": 193.6}, "agreement": "The methods agree on the sign of the wall's energy, and span 10% of the largest value. The methods agree on the sign of the barrier, and span 6% of the largest value.", "frame": "The wall lies in the xy plane, with the domain A above it and B below, and a step moves it upwards, so that B grows. From the non-polar parent, A's cations are shifted against its anions towards +x, and B's towards −x, and at a 90° wall both towards +z as well. A row is a line of atoms along x.", "in_r²SCAN+rVV10": {"single_domain": {"lattice_Å": {"a": 3.209, "c": 5.149}, "tensile_stress_GPa": {"a": 4.4, "c": 0.0}, "change_of_polarisation_as_the_wall_passes_by_Berry_phases_µC_per_cm2": 260.7}, "expansion_across_the_wall_pm": 5, "offset_of_A's_cation_lattice_from_B's_along_x_and_y_pm": [70, 0], "rows_across_the_wall": {"columns": "element, height above the wall (Å), shift along x (Å) from the middle of its three anions in the basal plane and the two along c", "rows": ["Ga -6.7 -0.622", "Ga -6.0 -0.622", "Ga -5.6 -0.622", "Ga -4.9 -0.621", "Ga -4.6 -0.625", "Ga -3.9 -0.623", "Ga -3.5 -0.626", "Ga -2.8 -0.623", "Ga -2.5 -0.625", "Ga -1.8 -0.622", "Ga -1.4 -0.494", "Ga -0.7 -0.492", "Ga -0.4 -0.493", "Ga 0.4 0.493", "Ga 0.7 0.492", "Ga 1.4 0.494", "Ga 1.8 0.622", "Ga 2.5 0.625", "Ga 2.8 0.623", "Ga 3.5 0.626", "Ga 3.9 0.623", "Ga 4.6 0.625", "Ga 4.9 0.621", "Ga 5.6 0.622", "Ga 6.0 0.622", "Ga 6.7 0.622", "Ga 7.0 0.622"]}, "bonds_and_charges": {"about": "An ion's neighbours are the counter-ions within 1.27 times the mean of its three shortest bonds.", "in_a_domain": {"Ga": {"ions_by_number_of_neighbours": {"4": 2}, "shortest_mean_longest_bond_Å": [1.953, 1.954, 1.954], "least_and_most_Bader_charge": [1.66, 1.66]}, "N": {"least_and_most_Bader_charge": [-1.66, -1.66]}}, "within_2.9_Å_of_the_wall": {"Ga": {"ions_by_number_of_neighbours": {"4": 12}, "shortest_mean_longest_bond_Å": [1.918, 1.949, 1.983], "least_and_most_Bader_charge": [1.66, 1.68]}, "N": {"least_and_most_Bader_charge": [-1.68, -1.66]}}, "the_same_at_the_top_of_the_step": {"Ga": {"ions_by_number_of_neighbours": {"3": 1, "4": 10}, "shortest_mean_longest_bond_Å": [1.899, 1.946, 2.045], "least_and_most_Bader_charge": [1.64, 1.68]}, "N": {"least_and_most_Bader_charge": [-1.7, -1.66]}}}, "step": {"wall's_area_in_the_cell_Å2": 43.7, "images'_energies_meV": [0, 275, 529, 448, 529, 346, 81, 1, 0], "share_of_the_step's_dipole_by_formal_charges": [0.0, 0.15, 0.34, 0.5, 0.67, 0.82, 0.93, 1.0, 1.0], "furthest_move": "Ga, by 0.67 Å", "order": "The cell's 2 moving rows go one after another.", "field_that_would_tilt_every_image_below_the_start_to_first_order_MV_per_cm": 24.0}}, "in_r²SCAN": {"lattice_Å": {"a": 3.216, "c": 5.16}, "tensile_stress_GPa": {"a": 4.3, "c": 0.0}, "change_of_polarisation_as_the_wall_passes_by_Berry_phases_µC_per_cm2": 259.6}, "in_PBEsol": {"lattice_Å": {"a": 3.214, "c": 5.16}, "tensile_stress_GPa": {"a": 4.1, "c": 0.0}, "change_of_polarisation_as_the_wall_passes_by_Berry_phases_µC_per_cm2": 260.1}, "band_edges": {"about": "On the k-mesh, with the potentials lined up in the middles of the domains.", "r²SCAN+rVV10": {"gap_of_a_single_domain_eV": 2.264, "gap_of_the_cell_with_walls_eV": 2.237, "shifts_of_its_valence_and_conduction_edges_eV": [0.05, 0.02]}, "HSE06": {"gap_of_a_single_domain_eV": 3.1, "gap_of_the_cell_with_walls_eV": 3.078, "shifts_of_its_valence_and_conduction_edges_eV": [0.05, 0.02]}}, "structure_in_r²SCAN+rVV10": {"about": "The atoms within 5.5 Å of the plane where the domains were joined, in Å.", "cell": [[5.149, 0.0, 0.0], [0.0, 8.489, 0.0], [0.0, 3.031, 28.466]], "atoms": ["Ga -0.430 0.000 -4.924", "N 2.765 0.000 -4.926", "Ga 2.141 1.819 -4.582", "N 0.190 1.820 -4.577", "Ga -0.432 5.459 -3.879", "N 2.765 5.455 -3.878", "Ga 2.140 7.272 -3.531", "N 0.190 7.275 -3.524", "Ga -0.432 2.425 -2.822", "N 2.769 2.430 -2.831", "Ga 2.140 4.242 -2.474", "N 0.194 4.241 -2.479", "Ga -0.433 7.890 -1.766", "N 2.772 7.881 -1.778", "Ga 2.162 1.200 -1.464", "N 0.179 1.205 -1.452", "Ga -0.412 4.884 -0.750", "N 2.757 4.865 -0.747", "Ga 2.163 6.655 -0.401", "N 0.183 6.672 -0.392", "Ga 0.251 1.834 0.403", "N 2.230 1.817 0.395", "Ga 2.826 3.605 0.752", "N -0.343 3.624 0.749", "Ga 0.252 7.289 1.466", "N 2.235 7.284 1.454", "Ga 2.846 0.599 1.769", "N -0.359 0.608 1.781", "Ga 0.273 4.247 2.475", "N 2.220 4.248 2.481", "Ga 2.846 6.064 2.824", "N -0.356 6.059 2.833", "Ga 0.273 1.217 3.534", "N 2.224 1.214 3.527", "Ga 2.846 3.030 3.881", "N -0.351 3.034 3.879", "Ga 0.273 6.670 4.584", "N 2.223 6.669 4.580", "Ga 2.844 8.489 4.926", "N -0.352 8.489 4.928"]}, "run_times": ["r²SCAN+rVV10 relaxation of the unit cell in our DFT code, with starts or steps proposed by the learned potential PET-MAD, and its Berry phases, 2 runs (4 atoms): 25 to 31 s each on 8 vCPUs (AMD EPYC).", "r²SCAN+rVV10 relaxations and elastic bands of a clean wall in our DFT code, with starts or steps proposed by the learned potential PET-MAD (108 atoms): 2,041 s on 8 vCPUs (AMD EPYC).", "r²SCAN+rVV10 single points in our DFT code, with a search for lower electronic states (108 atoms): 179 s on 8 vCPUs (AMD EPYC).", "LDA relaxation of the unit cell in our DFT code, with starts or steps proposed by the learned potential PET-MAD, and its Berry phases, 2 runs (4 atoms): 28 to 34 s each on 8 vCPUs (AMD EPYC).", "LDA single points in our DFT code, with a search for lower electronic states (108 atoms): 116 s on 8 vCPUs (AMD EPYC).", "HSE06 relaxation of the unit cell in our DFT code, with starts or steps proposed by the learned potential PET-MAD, 2 runs (4 atoms): 22 to 28 s each on 8 vCPUs (AMD EPYC).", "HSE06 single points in our DFT code, with a search for lower electronic states (108 atoms): 56 s on one H200.", "r²SCAN relaxation of the unit cell in our DFT code, with starts or steps proposed by the learned potential PET-MAD, and its Berry phases, 2 runs (4 atoms): 25 to 27 s each on 8 vCPUs (AMD EPYC).", "r²SCAN relaxations and elastic bands of a clean wall in our DFT code, with starts or steps proposed by the learned potential PET-MAD (108 atoms): 2,011 s on 8 vCPUs (AMD EPYC).", "r²SCAN single points in our DFT code, with a search for lower electronic states (108 atoms): 153 s on 8 vCPUs (AMD EPYC).", "PBEsol relaxation of the unit cell in our DFT code, with starts or steps proposed by the learned potential PET-MAD, and its Berry phases, 2 runs (4 atoms): 22 to 23 s each on 8 vCPUs (AMD EPYC).", "PBEsol relaxations and elastic bands of a clean wall in our DFT code, with starts or steps proposed by the learned potential PET-MAD (108 atoms): 1,900 s on 8 vCPUs (AMD EPYC).", "PBEsol single points in our DFT code, with a search for lower electronic states (108 atoms): 127 s on 8 vCPUs (AMD EPYC)."]}